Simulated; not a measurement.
{"formula": "ErPO4", "space_group": "I4_1/amd", "property": "the electronic and static permittivities, Born charges and optical vibrations at Γ", "method": {"name": "a repeat of the dielectric response, starting from the crystal as relaxed in r²SCAN", "program": "VASP 6.6.1", "run_in": "r²SCAN", "the_first_calculation_was_run_in": "r²SCAN", "as_run": ["VASP calculated the response to a field from finite fields, and the vibrations at Γ from displacements in r²SCAN, for the crystal as our DFT code relaxed it."], "by_quantity": ["birefringence: r²SCAN, of the electrons alone, at long wavelengths; in size", "refractive index: r²SCAN, of the electrons alone, at long wavelengths"], "the_first_calculation_in_general": "Perturbation theory gives the electronic permittivity and, except in most magnets, the Born charges. Where it can't take the ground state's functional, another stands in. Harmonic vibrations give the ions' part. Against measurements, r²SCAN's electronic permittivity was typically 5% off (HSE06's 2%), at worst 31% high or 66% low, and the top frequency 3%. Across 120 crystals, r²SCAN's static permittivity was typically 4% off below 20, and 21% above. Our DFT code gives the electrons' response and force constants. A repeat uses VASP. Our own scripts take slopes where runs give only forces or Berry phases, impose symmetry and sum rules, find the modes, and apply Gonze and Lee's formulas.", "caveats": ["VASP's response to a field is on a fixed k-mesh, and unlike our DFT code's has no test of its own error.", "Our PAW files hold the 4f electrons of Er in the core, as those of a trivalent ion, so its 4f moments and levels are left out unless a method treats that shell by name."]}, "notes": ["VASP calculated the response to a field from finite fields, and the vibrations at Γ from displacements in r²SCAN, for the crystal as our DFT code relaxed it.", "VASP's response to a field is on a fixed k-mesh, and unlike our DFT code's has no test of its own error. We set its finite fields up to 2.5 times as strong as those from which VASP warns of tunnelling.", "The f projector that our DFT code uses for Er was set by agreement with VASP, so the two codes aren't wholly independent here."], "values": {"electronic_permittivity": 3.12, "static_permittivity": 8.6, "refractive_index": 1.767, "birefringence": 0.096, "lowest_optical_vibration_at_Γ_in_cm⁻¹": 121, "highest_vibration_at_Γ_without_the_longitudinal_shift_in_cm⁻¹": 1062, "highest_vibration_at_Γ_with_the_longitudinal_shift_in_cm⁻¹": 1188}, "structure": {"origin_choice": 2, "cell": {"a": 6.835, "c": 5.971}, "sites": [["Er", "4a", 0, 0.75, 0.125], ["P", "4b", 0, 0.25, 0.375], ["O", "16h", 0, 0.0741, 0.2138]], "relaxed_in": "r²SCAN", "starting_structure": "a measured one from the Crystallography Open Database"}, "notes_on_the_results": {"notes": ["Electronic permittivity ε∞, with the ions held: 3.01 in the plane of a and b and 3.35 along c, with a mean of 3.12. Well below the gap and above the vibrations, the mean gives a refractive index of 1.767, and the birefringence is 0.096, with the higher index for a field along c.", "Born charges in e, as means over directions: Er +3.92, P +3.72 (principal values +3.40, +3.40 and +4.37), O −1.91 (principal values −2.89, −1.80 and −1.04).", "Static permittivity, with the ions free and the cell held: 8.23 in the plane of a and b and 9.36 along c, with a mean of 8.60. Of the 5.48 that the ions add to the mean, 2.65 comes from the vibration at 199 cm⁻¹ (kinetic energy 48% O, 35% Er and 17% P), 1.62 from that at 266 cm⁻¹ (55% O, 35% Er and 10% P) and 0.53 from that at 990 cm⁻¹ (59% O and 41% P). The polar vibrations' mean frequency, weighted by what each adds and taken over inverse squares, is 243 cm⁻¹.", "Optical vibrations at Γ, without the longitudinal shift, run from 121 to 1062 cm⁻¹, and number 33. The lowest one's kinetic energy is 100% O, and the highest one's 61% O and 39% P. With the field that a long polar wave brings, the highest frequency in any direction is 1188 cm⁻¹, and that vibration's kinetic energy is 53% O and 47% P."]}, "run_times": {"this_calculation": ["VASP, r²SCAN finite-field permittivity and Born charges with their ground state (12 atoms, 4×4×4 k-mesh): 32 min on 16 vCPUs (AMD EPYC).", "VASP, r²SCAN forces in one displaced cell for Γ phonons, 8 runs (12 atoms, 4×4×4 k-mesh): 44 s to 2.9 min each on 16 vCPUs, summing to 12 min.", "Together these used 12 vCPU-hours."]}}